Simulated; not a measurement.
{"formula": "BaLa5", "space_group": "P4/mmm", "property": "vacancy", "of": {"defect": "La vacancy", "charge": 0}, "method": {"name": "r²SCAN supercell, relaxed in a fixed cell", "program": "dft", "known_error": "In 25 pure metals the vacancy's energy was 0.3 eV from the measured one on average and up to 1.1 eV off; no alloy or metallic compound was checked, and of magnetic compounds only two oxides, whose O vacancies were 0.3 and 0.9 eV too high."}, "notes": ["An element's sites are numbered in the order in which the structure lists them.", "The remaining notes are on the crystal's structure and ground state.", "r²SCAN can give a metal moments that are too large, or that the real one lacks, and can choose the wrong order."], "values": {"formation_energy_with_its_atom_put_in_its_element_eV": null, "element_as": null, "change_of_net_moment_muB": null}, "structure": {"cell": {"a": 3.823, "c": 16.837}, "sites": [["Ba", "1a", 0, 0, 0], ["La", "1d", 0.5, 0.5, 0.5], ["La", "2g", 0, 0, 0.342], ["La", "2h", 0.5, 0.5, 0.1958]], "relaxed_in": "r²SCAN", "starting_structure": "a calculated one from the Alexandria database"}, "ground_state": {"method": "r²SCAN", "program": "dft", "energy_above_hull_meV_per_atom": 52, "magnetic_order": "ferromagnetic"}, "notes_on_the_results": {"notes": ["Its energy isn't settled. The crystal itself has a lower form, into which the defect lets it relax. With the atom put back, the supercell of 48 atoms relaxes to 22 meV per atom under the crystal, or 1.06 eV in all. There La has moved furthest, by 0.03 Å, and to within 0.1 Å the space group is P4/mmm. It changes the moments of atoms over 6.4 Å away by up to 0.8 μB, so the supercell has left the crystal's magnetic state. In a supercell of 48 atoms that repeats every 10.8 Å, the calculation gave 1.35 eV for the vacancy on La3, against double hcp La (space group P6_3/mmc). The vacancy is set against the supercell relaxed without it, which lies 1.06 eV under the undistorted crystal. The cell's net moment changed by +0.57 μB. A lone vacancy's energy in this crystal may be very different, so nothing here counts as a value. A learned potential (PET-OMat) gave DFT its first guess."]}, "run_times": {"this_property": ["The learned potential PET-OMat, relaxations of a supercell with a vacancy (47 atoms, 3 defect positions): 40 s on 16 vCPUs (AMD EPYC).", "r²SCAN relaxation in a fixed cell, 4 runs (8 k-points, spin-polarised): from 2.3 min (47 atoms, 4 steps) to 12 min (48 atoms, 5 steps) on 16 vCPUs (Intel Xeon), summing to 28 min.", "r²SCAN single point, 2 runs (6 atoms, spin-polarised): 37 s (64 k-points) and 1.7 min (576 k-points) on 4 vCPUs (Intel Xeon).", "r²SCAN single point, 5 runs (spin-polarised): from 95 s (47 atoms, 8 k-points) to 37 min (48 atoms, 72 k-points) on 16 vCPUs (Intel Xeon), summing to 73 min.", "Together these used 27 vCPU-hours.", "Its runs, timed or not, include those on the perfect crystal, but not any shared ones behind its element's energy."]}}